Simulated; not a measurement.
{"formula": "CsB3O5", "space_group": "P2_12_12_1", "property": "phonon spectrum", "method": {"name": "harmonic phonons by finite displacements in r²SCAN", "program": "The DFT code for the forces and phonopy 4.13 for the interpolation, with our own scripts for the force constants and sums", "known_error": "In our tests of r²SCAN on insulators without moments, the highest optical frequency at Γ, without any longitudinal shift, was typically 1.3% from the measured one (91 crystals) and the entropy at 298 K 1.2% (62), with nine in ten within about 6 and 4%, but one soft polar mode was 30% too low."}, "notes": ["The force constants are from frozen waves at 8 distinct wavevectors, on a superlattice that is at least 12 Å across.", "The LO–TO splitting is from Born charges and ε∞ found by perturbation theory with r²SCAN.", "The optical frequencies at Γ are without the shift of the longitudinal modes.", "The sums over the modes are given whether or not the crystal survives to each temperature, and leave out anharmonicity and thermal expansion.", "An instability between the calculated wavevectors could be missed, as could a weak one to a uniform strain.", "The Debye temperature is that of a Debye spectrum with the same mean frequency, and can lie far from the usual one, which rests on the sound waves.", "The dispersion's lines are in the reciprocal axes of the conventional cell, and run from Γ up to the wave that doubles the primitive cell. A point with * is interpolated, which is least sure for the lowest branches, and can make a real mode imaginary. At ζ = 0 the longitudinal modes have their shift for that direction. Only the lowest and the highest modes are listed, and … stands for the rest.", "Wavevectors q are in the reciprocal axes of the conventional cell.", "The remaining notes are on the crystal's structure and ground state.", "The gap in r²SCAN is typically 20 to 30% too narrow, by our tests."], "structure": {"cell": {"a": 6.047, "b": 8.48, "c": 9.599}, "sites": [["Cs", "4a", 0.0072, 0.2359, 0.1326], ["B", "4a", 0.0306, 0.9255, 0.8038], ["B", "4a", 0.071, 0.1472, 0.6445], ["B", "4a", 0.2364, 0.6275, 0.033], ["O", "4a", 0.0447, 0.7697, 0.7745], ["O", "4a", 0.0891, 0.5619, 0.944], ["O", "4a", 0.1277, 0.4804, 0.6026], ["O", "4a", 0.1682, 0.03, 0.7387], ["O", "4a", 0.2502, 0.2159, 0.5608]], "relaxed_in": "r²SCAN", "starting_structure": "a measured one from the Crystallography Open Database"}, "values": {"has_imaginary_modes": false, "highest_frequency_cm-1": 1533, "optical_frequencies_at_gamma_cm-1": [30, 46, 46, 49, 58, 58, 62, 64, 68, 70, 76, 79, 80, 93, 101, 110, 115, 139, 140, 143, 148, 159, 161, 186, 202, 209, 250, 271, 286, 292, 303, 328, 330, 359, 360, 380, 381, 396, 414, 424, 444, 447, 483, 485, 489, 532, 542, 544, 560, 571, 573, 584, 639, 646, 662, 664, 670, 692, 701, 710, 714, 717, 726, 738, 754, 758, 761, 762, 772, 828, 834, 862, 881, 910, 930, 933, 935, 956, 962, 966, 967, 993, 1033, 1073, 1079, 1088, 1094, 1097, 1111, 1254, 1264, 1274, 1278, 1339, 1344, 1348, 1365, 1369, 1381, 1381, 1415, 1418, 1471, 1480, 1521], "highest_longitudinal_frequency_at_gamma_cm-1": 1533, "frequencies_at_zone_boundary_cm-1": {"q = (1/2, 0, 0)": [27, 27, 42, 42, 42, 42, 53, 53, 68, 68, 78, 78, 91, 91, 93, 93, 95, 95, 111, 111, 124, 124, 139, 139, 151, 151, 199, 199, 231, 231, 273, 273, 287, 287, 346, 346, 353, 353, 385, 385, 398, 398, 444, 444, 461, 461, 490, 490, 518, 518, 556, 556, 577, 577, 626, 626, 649, 649, 672, 672, 700, 700, 704, 704, 725, 725, 741, 741, 758, 758, 765, 765, 826, 826, 899, 899, 908, 908, 932, 932, 962, 962, 981, 981, 1010, 1010, 1077, 1077, 1092, 1092, 1102, 1102, 1267, 1267, 1287, 1287, 1347, 1347, 1354, 1354, 1376, 1376, 1394, 1394, 1459, 1459, 1498, 1498], "q = (0, 0, 1/2)": [32, 32, 40, 40, 46, 46, 51, 51, 58, 58, 62, 62, 76, 76, 95, 95, 103, 103, 114, 114, 117, 117, 147, 147, 159, 159, 192, 192, 235, 235, 284, 284, 291, 291, 334, 334, 355, 355, 379, 379, 407, 407, 437, 437, 461, 461, 504, 504, 508, 508, 560, 560, 584, 584, 603, 603, 654, 654, 673, 673, 704, 704, 709, 709, 728, 728, 738, 738, 758, 758, 767, 767, 829, 829, 888, 888, 913, 913, 933, 933, 969, 969, 982, 982, 1018, 1018, 1079, 1079, 1090, 1090, 1111, 1111, 1260, 1260, 1293, 1293, 1344, 1344, 1354, 1354, 1376, 1376, 1413, 1413, 1428, 1428, 1513, 1513], "q = (1/2, 0, 1/2)": [33, 33, 38, 38, 45, 45, 52, 52, 52, 52, 74, 74, 84, 84, 95, 95, 103, 103, 104, 104, 132, 132, 139, 139, 156, 156, 202, 202, 226, 226, 270, 270, 292, 292, 345, 345, 363, 363, 373, 373, 403, 403, 436, 436, 465, 465, 485, 485, 529, 529, 538, 538, 612, 612, 612, 612, 649, 649, 658, 658, 701, 701, 702, 702, 729, 729, 741, 741, 759, 759, 766, 766, 838, 838, 872, 872, 923, 923, 931, 931, 963, 963, 979, 979, 1009, 1009, 1076, 1076, 1092, 1092, 1102, 1102, 1275, 1275, 1278, 1278, 1350, 1350, 1353, 1353, 1378, 1378, 1392, 1392, 1456, 1456, 1498, 1498], "q = (1/2, 1/2, 0)": [35, 35, 36, 36, 46, 46, 48, 48, 71, 71, 72, 72, 84, 84, 93, 93, 104, 104, 112, 112, 136, 136, 141, 141, 196, 196, 209, 209, 222, 222, 227, 227, 300, 300, 322, 322, 369, 369, 382, 382, 405, 405, 426, 426, 469, 469, 491, 491, 528, 528, 546, 546, 606, 606, 615, 615, 629, 629, 669, 669, 698, 698, 703, 703, 734, 734, 734, 734, 758, 758, 763, 763, 844, 844, 898, 898, 919, 919, 928, 928, 949, 949, 970, 970, 1051, 1051, 1057, 1057, 1095, 1095, 1096, 1096, 1266, 1266, 1276, 1276, 1354, 1354, 1356, 1356, 1383, 1383, 1390, 1390, 1477, 1477, 1484, 1484], "q = (0, 1/2, 0)": [37, 37, 40, 40, 45, 45, 56, 56, 64, 64, 71, 71, 79, 79, 91, 91, 104, 104, 117, 117, 132, 132, 157, 157, 179, 179, 189, 189, 226, 226, 249, 249, 306, 306, 332, 332, 353, 353, 388, 388, 400, 400, 436, 436, 457, 457, 491, 491, 534, 534, 556, 556, 580, 580, 619, 619, 633, 633, 675, 675, 697, 697, 707, 707, 726, 726, 737, 737, 760, 760, 764, 764, 858, 858, 883, 883, 910, 910, 941, 941, 950, 950, 969, 969, 1042, 1042, 1074, 1074, 1092, 1092, 1109, 1109, 1257, 1257, 1274, 1274, 1345, 1345, 1363, 1363, 1375, 1375, 1412, 1412, 1450, 1450, 1528, 1528], "q = (0, 1/2, 1/2)": [39, 39, 39, 39, 47, 47, 53, 53, 58, 58, 63, 63, 78, 78, 84, 84, 112, 112, 114, 114, 145, 145, 157, 157, 182, 182, 206, 206, 211, 211, 237, 237, 317, 317, 322, 322, 364, 364, 371, 371, 420, 420, 423, 423, 454, 454, 503, 503, 540, 540, 542, 542, 574, 574, 620, 620, 646, 646, 665, 665, 694, 694, 711, 711, 725, 725, 744, 744, 760, 760, 761, 761, 863, 863, 867, 867, 929, 929, 929, 929, 954, 954, 964, 964, 1049, 1049, 1068, 1068, 1094, 1094, 1107, 1107, 1263, 1263, 1268, 1268, 1346, 1346, 1365, 1365, 1376, 1376, 1409, 1409, 1443, 1443, 1525, 1525], "q = (1/2, 1/2, 1/2)": [40, 40, 40, 40, 50, 50, 50, 50, 64, 64, 64, 64, 95, 95, 95, 95, 107, 107, 107, 107, 143, 143, 143, 143, 186, 186, 186, 186, 234, 234, 234, 234, 315, 315, 315, 315, 373, 373, 373, 373, 416, 416, 416, 416, 475, 475, 475, 475, 544, 544, 544, 544, 608, 608, 608, 608, 648, 648, 648, 648, 700, 700, 700, 700, 734, 734, 734, 734, 762, 762, 762, 762, 867, 867, 867, 867, 927, 927, 927, 927, 960, 960, 960, 960, 1052, 1052, 1052, 1052, 1097, 1097, 1097, 1097, 1271, 1271, 1271, 1271, 1355, 1355, 1355, 1355, 1385, 1385, 1385, 1385, 1480, 1480, 1480, 1480]}, "dispersion_cm-1": {"(ζ, 0, 0)": {"ζ = 0": [0, 0, 0, 30, 46, 46, 50, 58, 58, 62, 64, 68, 70, 76, 80, 88, 93, "…", 1418, 1437, 1478, 1480, 1521], "ζ = 1/4*": [29, 32, 36, 44, 44, 46, 48, 52, 57, 58, 62, 73, 79, 79, 89, "…", 1409, 1444, 1474, 1484, 1513], "ζ = 1/2": [27, 27, 42, 42, 42, 42, 53, 53, 68, 68, 78, 78, 91, 91, 93, 93, 95, 95, 111, 111, 124, 124, 139, 139, 151, 151, 199, 199, 231, 231, "…", 1355, 1355, 1376, 1376, 1394, 1394, 1459, 1459, 1498, 1498]}, "(0, ζ, 0)": {"ζ = 0": [0, 0, 0, 30, 46, 47, 49, 58, 58, 62, 64, 70, 74, 76, 79, 92, 93, "…", 1415, 1418, 1471, 1521, 1533], "ζ = 1/4*": [23, 27, 36, 43, 46, 48, 48, 57, 60, 63, 67, 71, 76, 77, 81, "…", 1414, 1430, 1466, 1523, 1531], "ζ = 1/2": [37, 37, 40, 40, 45, 45, 56, 56, 64, 64, 71, 71, 79, 79, 91, 91, 104, 104, 117, 117, 132, 132, 157, 157, 179, 179, 189, 189, 226, 226, "…", 1363, 1363, 1375, 1375, 1412, 1412, 1450, 1450, 1528, 1528]}, "(0, 0, ζ)": {"ζ = 0": [0, 0, 0, 30, 46, 46, 49, 58, 59, 62, 68, 70, 76, 79, 80, 87, 93, "…", 1415, 1418, 1471, 1480, 1527], "ζ = 1/4*": [22, 25, 25, 32, 48, 48, 49, 52, 60, 60, 67, 69, 74, 75, 87, "…", 1415, 1419, 1451, 1497, 1524], "ζ = 1/2": [32, 32, 40, 40, 46, 46, 51, 51, 58, 58, 62, 62, 76, 76, 95, 95, 103, 103, 114, 114, 117, 117, 147, 147, 159, 159, 192, 192, 235, 235, "…", 1354, 1354, 1377, 1377, 1413, 1413, 1428, 1428, 1513, 1513]}}, "density_of_states": {"bin_width_cm-1": 100, "percent_of_modes": [15, 10, 5, 7, 7, 6, 7, 10, 4, 7, 6, 1, 4, 7, 3, 1]}, "mean_frequency_cm-1": 625, "mean_frequency_by_element_cm-1": {"Cs": 57, "B": 905, "O": 571}, "debye_temperature_of_the_mean_frequency_K": 1200, "widest_gap_cm-1": 141, "branch_groups": [{"branches": 40, "range_cm-1": [0, 388], "kinetic_energy_percent": {"O": 59, "Cs": 30, "B": 11}}, {"branches": 20, "range_cm-1": [395, 679], "kinetic_energy_percent": {"O": 72, "B": 28}}, {"branches": 12, "range_cm-1": [692, 772], "kinetic_energy_percent": {"O": 56, "B": 44}}, {"branches": 4, "range_cm-1": [825, 899], "kinetic_energy_percent": {"O": 62, "B": 38}}, {"branches": 16, "range_cm-1": [907, 1113], "kinetic_energy_percent": {"O": 51, "B": 49}}, {"branches": 4, "range_cm-1": [1254, 1302], "kinetic_energy_percent": {"B": 66, "O": 34}}, {"branches": 12, "range_cm-1": [1337, 1533], "kinetic_energy_percent": {"B": 72, "O": 28}}], "zero_point_energy_meV_per_atom": 116.3, "vibrational_free_energy_meV_per_atom": {"50 K": 116, "100 K": 113, "200 K": 104, "298 K": 90, "600 K": 19, "1000 K": -123}, "vibrational_entropy_J_per_K_mol_atoms": {"50 K": 2.7, "100 K": 6.2, "200 K": 11.8, "298 K": 16.5, "600 K": 28.3, "1000 K": 39.2}, "isochoric_heat_capacity_J_per_K_mol_atoms": {"50 K": 3.8, "100 K": 6.3, "200 K": 10.2, "298 K": 13.6, "600 K": 19.8, "1000 K": 22.7}, "isochoric_specific_heat_at_298_K_J_per_g_K": 0.498, "mean_on_site_force_constant_N_per_m": {"Cs": 30, "B": 625, "O": 443}, "rms_displacement_along_one_axis_at_298_K_Å": {"Cs": 0.157, "B": 0.106, "O": 0.122}, "rms_displacement_along_one_axis_at_0_K_Å": {"Cs": 0.05, "B": 0.055, "O": 0.061}, "rms_displacement_by_axis_at_298_K_Å": {"Cs": {"a": 0.136, "b": 0.158, "c": 0.175}, "B": {"a": 0.117, "b": 0.083, "c": 0.114}, "O": {"a": 0.135, "b": 0.088, "c": 0.137}}}, "ground_state": {"method": "r²SCAN", "program": "dft", "energy_above_hull_meV_per_atom": 0, "magnetic_order": "none"}, "notes_on_the_results": {"notes": ["The zone's boundary is listed only where a wave doubles the cell. The softest mode there has 82% of its kinetic energy on Cs and 14% on O. Cs moves furthest."]}, "run_times": {"this_property": ["r²SCAN single point (36 atoms, 32 k-points): 33 s on 4 vCPUs (AMD EPYC).", "r²SCAN single point, 245 runs: from 10 s (36 atoms, 32 k-points) to 31 s (72 atoms, 16 k-points) on 16 vCPUs (AMD EPYC), summing to 82 min.", "r²SCAN DFPT permittivity and Born charges with their ground state (36 atoms, 24 k-points, further k-points of its own for the field's response): 25 s on 16 vCPUs (AMD EPYC).", "phonopy, phonon spectrum and thermal properties from given force constants (36 atoms): 9 s on 4 vCPUs (Intel Xeon).", "phonopy, phonon density of states from given force constants (36 atoms): 4 s on 4 vCPUs (Intel Xeon).", "phonopy, phonon dispersion from given force constants (36 atoms): 2 s on 4 vCPUs (Intel Xeon).", "Together these used 22 vCPU-hours."]}}